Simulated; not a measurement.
{"formula": "NbO2", "space_group": "I4_1/a", "property": "relaxed structure and ground state", "method": {"name": "r²SCAN+D3", "program": "dft", "in_general": "The crystal is relaxed with density functional theory in a plane-wave PAW code, using r²SCAN+D3, with spin. That is r²SCAN, a meta-GGA functional, with the D3(BJ) correction for dispersion forces. DFT starts from a learned potential's guess (PET-MAD or PET-OMat) where that lies near the starting structure, and from the starting structure too where the guess goes far. A few collinear magnetic orders are tried wherever a moment survives, and the relaxation keeps the starting symmetry unless such an order lowers it. All this is at 0 K, for perfectly ordered crystals, without zero-point energy, spin–orbit coupling or a Hubbard U. D3 adds an attraction between pairs of atoms, whose strength goes by their elements and their numbers of neighbours. It is used with Becke–Johnson damping and without its three-body term. D4 has one, but its pair terms differ too, since they depend on charges and have other fitted numbers. In the binding between layers, chains or molecules, that difference outweighed the triples in about half of 38 crystals that we compared. For some elements the pairs' strength can change abruptly with the number of neighbours, which put steps of up to 75 meV per atom in the energies of their measured crystals as we scaled the cells. Such steps turned up with Cr, Mn, Fe, Co, Ni, Ge, Mo, Tc, Ru, Pd, In, Sn, W, Re, Tl and Pb, though seldom with some of them."}, "values": {"volume_Å3_per_atom": 11.68, "density_g_per_cm3": 5.92, "formation_energy_eV_per_atom": -2.795, "band_gap_eV": 0.71, "least_direct_gap_eV": 0.79, "magnetic_order": "none"}, "structure": {"origin_choice": 2, "cell": {"a": 13.694, "c": 5.978}, "sites": [["Nb", "16f", 0.1139, 0.1243, 0.4736], ["Nb", "16f", 0.1252, 0.3844, 0.2208], ["O", "16f", 0.0126, 0.3742, -0.0105], ["O", "16f", 0.0261, 0.3757, 0.5034], ["O", "16f", 0.125, 0.024, 0.7485], ["O", "16f", 0.1251, 0.0127, 0.2572]], "relaxed_in": "r²SCAN+D3", "starting_structure": "a measured one from the Crystallography Open Database", "before_relaxation": {"space_group": "I4_1/a", "origin_choice": 2, "cell": {"a": 13.7, "c": 5.987}, "sites": [["Nb", "16f", 0.118, 0.125, 0.483], ["Nb", "16f", 0.125, 0.383, 0.234], ["O", "16f", 0.014, 0.37, 0.001], ["O", "16f", 0.029, 0.375, 0.501], ["O", "16f", 0.124, 0.03, 0.743], ["O", "16f", 0.132, 0.016, 0.253]]}}, "measured": ["Measured at an unlisted temperature: a = 13.700 Å and c = 5.987 Å (Arkiv foer Kemi 19, 435, 1962; COD 1538349). The relaxed volume is 0.2% smaller. In the measured cell, the relaxed fractional coordinates put every atom within 0.11 Å of its measured place."], "notes_on_the_results": {"notes": ["Relaxed NbO₂: space group I4_1/a, 48 atoms in the primitive cell, 11.68 Å³ per atom, 5.92 g/cm³", "Neighbours: Nb1 has 6 O at 1.93 to 2.15 Å and 1 Nb at 2.67 Å [NbO₆ octahedron, uneven bonds, angles 80 to 100°]. Nb2 has 6 O at 1.92 to 2.18 Å and 1 Nb at 2.67 Å [NbO₆ octahedron, uneven bonds, angles 78 to 97°]. O1 has 3 Nb (1 at 2.01, 1 at 2.03 and 1 at 2.07 Å). O2 has 3 Nb (1 at 1.93, 1 at 2.13 and 1 at 2.17 Å). O3 has 3 Nb (1 at 1.92, 1 at 2.15 and 1 at 2.18 Å). O4 has 3 Nb (1 at 2.01, 1 at 2.05 and 1 at 2.06 Å).", "Formation energy: −2.795 eV per atom, from bcc Nb (space group Im-3m) and O₂ molecules.", "Magnetism: no moments. No lower state came from starting with parallel or opposed spins.", "Band gap (r²SCAN+D3): 0.71 eV, indirect, from a point near k = (0, 0, 0.52) to Γ. The least direct gap is 0.79 eV, at Γ. Here k is in the reciprocal axes of the conventional cell."]}, "run_times": {"this_calculation": ["The learned potential PET-MAD, first guess at the structure, which DFT may not use (48 atoms): 16 s on 4 vCPUs (Intel Xeon).", "r²SCAN+D3 single point, 4 runs (48 atoms): from 14 s (81 k-points) to 2.0 min (24 k-points, spin-polarised, light settings) on 16 vCPUs, summing to 3.1 min.", "r²SCAN+D3 single point (48 atoms, 24 k-points, light settings): 15 s on 4 vCPUs (AMD EPYC).", "r²SCAN+D3 relaxation (48 atoms, 45 k-points, 9 steps): 61 s on 16 vCPUs (AMD EPYC).", "r²SCAN+D3 single point with band energies, 2 runs (48 atoms, 48 k-points): 20 s (bands at 9 k-points) and 25 s (bands at 35 k-points) on 16 vCPUs.", "s-dftd3, D3 dispersion energies at several volumes (48 atoms): 2 s on 4 vCPUs (AMD EPYC).", "Together these used 81 vCPU-minutes."]}}